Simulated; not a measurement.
{"formula": "RbPtF6", "space_group": "P-1", "property": "relaxed structure and formation energy", "method": {"name": "r²SCAN", "program": "our DFT code", "known_error": "On oxides and halides in our tests, it missed measured formation enthalpies by 0.07 eV per atom and volumes by 1% on average. Its competing phases and elements may have used any of our builds. Put on one zero, their energies agreed within 0.13 meV per atom in nine of ten, but about one magnetic run in fifty ended in another state."}, "notes": ["The values with spin–orbit coupling rest on a further run, with no atom moved and the spins started along c. All the others leave it out. In our tests on six compounds, our DFT code and VASP differed by 0.01 eV per atom on average in the coupling's effect on the formation energy.", "The hull is built from a list of measured and predicted phases of these elements, in the same method. Most of those were relaxed by a learned potential and then loosely by DFT, which in a few left the potential's cell as it was.", "In our tests the cohesive energies of 22 transition metals missed by 0.4 eV per atom on average, and a compound carries its elements' errors in proportion.", "A label such as F1 counts that element's sites, in the structure's order.", "The formation energy is relative to bcc Rb, fcc Pt and F₂ molecules.", "Its two gaps alone don't show whether spin–orbit coupling has inverted the bands.", "The magnetic orders were compared without spin–orbit coupling, which is strong on Pt, and can change which is lowest.", "r²SCAN can choose the wrong magnetic order, or give one to a crystal that really has none."], "caution": "Some of these results are doubtful; see the notes after them.", "values": {"formation_energy_eV_per_atom": -1.942, "energy_above_hull_meV_per_atom": 0, "cohesive_energy_eV_per_atom": 3.4, "band_gap_eV": 0.07, "gap_is_direct": false, "least_direct_gap_eV": 0.1, "density_g_per_cm3": 5.23, "volume_Å3_per_atom": 15.67, "magnetic_order": "ferromagnetic", "kind_of_order_is_decided_in_this_method": false, "net_moment_μB_per_formula_unit": 1.0, "formation_energy_with_spin_orbit_eV_per_atom": -1.983, "band_gap_with_spin_orbit_eV": 0.2, "dimensions_of_bonding": 3, "is_polar": false, "nearest_neighbours_Å": {"Pt–F": 1.88, "Rb–F": 2.89}, "neighbours": {"Rb": "12 F at 2.89 to 3.11 Å [RbF₁₂ cuboctahedron]", "Pt": "6 F (2 at 1.88, 2 at 1.89 and 2 at 1.92 Å) [PtF₆ octahedron]", "F1": "1 Pt at 1.89 Å and 2 Rb at 2.98 and 3.10 Å", "F2": "1 Pt at 1.88 Å and 2 Rb at 2.96 and 3.11 Å", "F3": "1 Pt at 1.92 Å and 2 Rb at 2.89 and 3.01 Å"}, "shortest_distances_of_other_pairs_Å": {"Rb–Pt": 3.78}, "lowest_mixture_of_other_formulas": [{"formula": "Rb2PtF6", "space_group": "P-3m1", "share_of_atoms": 0.562, "formation_energy_eV_per_atom": -2.391, "structure_is_from": "the Materials Project"}, {"formula": "PtF6", "space_group": "Pnma", "share_of_atoms": 0.438, "formation_energy_eV_per_atom": -1.229, "structure_is_from": "the Materials Project"}], "energy_above_that_mixture_meV_per_atom": -59}, "structure": {"cell": {"a": 4.957, "b": 5.03, "c": 5.164, "alpha": 97.65, "beta": 96.49, "gamma": 97.59}, "sites": [["Rb", "1a", 0, 0, 0], ["Pt", "1h", 0.5, 0.5, 0.5], ["F", "2i", 0.1811, 0.5795, 0.308], ["F", "2i", 0.2933, 0.1826, 0.5722], ["F", "2i", 0.425, 0.7088, 0.8168]], "relaxed_in": "r²SCAN", "before_relaxation": {"source": "a calculated one from the Alexandria database", "space_group": "C2/m", "cell": {"a": 8.213, "b": 6.798, "c": 6.078, "beta": 115.84}, "sites": [["Rb", "2a", 0, 0, 0], ["Pt", "2d", 0, 0.5, 0.5], ["F", "4i", 0.2802, 0, 0.54], ["F", "8j", 0.1051, 0.3024, 0.752]]}}, "notes_on_the_results": {"notes": ["DFT reaches this structure both by itself and after a learned potential has taken the relaxation's first steps. No distortion of lower symmetry was looked for, except any that an order of spins or orbitals brings, so the crystal may be unstable against one.", "The crystal's relaxation began in space group C2/m with 8 atoms in the primitive cell, and didn't keep that symmetry.", "Another structure of this formula, one built by analogy with a form of LiPtF₆, in space group R-3, lies 24 meV per atom above the crystal.", "The magnetic order is undecided, since the lowest states are too close to rank with confidence.", "The band gap is indirect, from the zone-boundary point k = (0.5, −0.5, 0.5) to a point near k = (−0.11, 0.04, 0.1). Both edges of the gap belong to the minority spin. The least direct gap within one spin lies at a point near k = (0.16, −0.2, 0.5). Here k is in the reciprocal axes of the conventional cell.", "Without a U, the gap in r²SCAN of a compound with moments on an open d shell can be several times too narrow.", "Spin–orbit coupling takes its largest spin moment from 0.39 to 0.20 μB."]}, "run_times": {"relaxation_and_ground_state": ["The learned potential PET-MAD, first guess at the structure, which DFT may not use (8 atoms): 21 s on 4 vCPUs (AMD EPYC).", "Our DFT code, r²SCAN single point, 9 runs (8 atoms): from 13 s (240 k-points, light settings) to 36 s (192 k-points, spin-polarised, light settings) on 4 vCPUs (Intel Xeon), summing to 3.4 min.", "Our DFT code, r²SCAN single point, 14 runs (spin-polarised): from 9 s (16 atoms, 96 k-points, light settings) to 94 s (16 atoms, 360 k-points) on 16 vCPUs (Intel Xeon), summing to 6.0 min.", "Our DFT code, r²SCAN relaxation, 10 runs: from 9 s (8 atoms, 60 k-points, spin-polarised, 10 steps) to 3.0 min (16 atoms, 90 k-points, spin-polarised, 22 steps) on 16 vCPUs, summing to 6.8 min.", "Our DFT code, r²SCAN single point with band energies, 4 runs (8 atoms, spin-polarised): from 17 s (240 k-points, bands at 23 k-points) to 40 s (770 k-points, bands at 938 k-points) on 16 vCPUs (Intel Xeon), summing to 2.2 min.", "Our DFT code, r²SCAN+SOC single point with band energies, 2 runs (8 atoms, 240 k-points): 40 s (with a search for the band edges over many further k-points) and 45 s (bands at 23 k-points) on 16 vCPUs (Intel Xeon).", "Together these used 4.6 vCPU-hours."]}}